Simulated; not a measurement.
{"formula": "Tl2Sc2NpS6", "space_group": "C2/m", "property": "magnetic ground state among collinear orders", "method": {"name": "r²SCAN+rVV10", "program": "dft", "known_error": "On compounds of Ce, Yb and the actinides in our tests, it told rightly whether a magnet has a net moment or is an antiferromagnet in 29 of 41, and gave moments to 30 of 43 that have no magnetic order."}, "notes": ["The moments are spins alone, and a site's is that within a sphere whose radius is about 0.4 of its atom's shortest bond.", "A label such as S1 counts that element's sites, in the structure's order.", "The values with spin–orbit coupling rest on a further run, with no atom moved and the spins started along c. All the others leave it out. A small change in an actinide's spin doesn't show that the coupling matters little.", "A partly filled 5f shell has several states in r²SCAN, and a calculation can end in one that is up to 0.1 eV per atom above the lowest, with another gap and another ranking of the magnetic orders.", "The moments on neptunium are the spins alone, without the orbital moment, which opposes the spin and is usually as large or larger. The real moments on neptunium, and their order, may be quite different, or they may vanish.", "r²SCAN puts the filled 5f levels of neptunium too high and the empty ones too low, so the real gap may be much wider than r²SCAN's.", "With spin–orbit coupling a gap in r²SCAN+rVV10 is usually too narrow, so it needn't be nearer the real one than the gap without."], "caution": "Some of these results are doubtful; see the notes after them.", "structure": {"cell": {"a": 6.597, "b": 11.482, "c": 7.794, "beta": 106.4}, "sites": [["Tl", "4g", 0, 0.1656, 0], ["Sc", "4h", 0, 0.333, 0.5], ["Np", "2c", 0, 0, 0.5], ["S", "4i", 0.2795, 0, 0.3083], ["S", "8j", 0.234, 0.1717, 0.6913]], "relaxed_in": "r²SCAN+rVV10", "starting_structure": "a calculated one from the Alexandria database"}, "values": {"magnetic_order": "antiferromagnetic", "kind_of_order_is_decided_in_this_method": false, "net_moment_μB_per_formula_unit": 0.0, "site_moments_μB": {"Np": [2.92, -2.92], "S1": [0.03, -0.03]}, "with_spin_orbit": {"sizes_of_spin_moments_μB": {"Np": 2.75}}, "without_it_on_the_same_k_points": {"sizes_of_spin_moments_μB": {"Np": 2.92}}, "list_of_orders": [{"order": "the ground state's order (spins opposed in all of the Np–Np pairs at 6.60 Å, half at 6.62 Å and none at 7.79 Å)", "energy_meV_per_magnetic_atom": -1.4}, {"order": "spins opposed in all of the Np–Np pairs at 6.60 Å, half at 6.62 Å and all at 7.79 Å", "energy_meV_per_magnetic_atom": -1.0}, {"order": "spins opposed in none of the Np–Np pairs at 6.60 Å, none at 6.62 Å and all at 7.79 Å", "energy_meV_per_magnetic_atom": -0.3}, {"order": "parallel spins", "energy_meV_per_magnetic_atom": 0}]}, "ground_state": {"method": "r²SCAN+rVV10", "program": "dft", "energy_above_hull_meV_per_atom": 22}, "notes_on_the_results": {"notes": ["By their coarse meshes of k-points, the list's energies can be several meV off.", "The magnetic order is undecided, since the orders that were compared may have ended in different structures or states. The values are for the one that ends lowest. Spins are opposed in all of the Np–Np pairs at 6.60 Å and in half at 6.62 Å. The spins form alternating (110) layers, 5.5 Å apart. With its spins parallel, the net moment is 3.00 μB per formula unit, which counts the spin outside the spheres too.", "This is the lowest state found from seven collinear starts. The list's distances and energies, per Np, are from rougher runs with fewer k-points, on the structure relaxed from parallel spins. With the full k-points, and relaxed only where that promised a gain, this state lies 137 meV per Np below parallel spins. Relaxing this order promised next to no gain, so its structure is the one to which the parallel start relaxed. The list leaves out further states, from +138 up.", "The spins lie far apart for so large a coupling. So the final difference probably comes from a distortion or a state that only one of the orders reached."]}}